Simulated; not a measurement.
{"formula": "PdSb2O6", "space_group": "P-31m", "property": "dielectric response", "method": {"name": "r²SCAN finite displacements for the vibrations and the Born charges, by forces and Berry phases, and HSE06 perturbation theory for the electronic permittivity, at 0 K, in its magnetic order", "program": "dft", "known_error": "In our tests of this method on magnetic insulators in which HSE06 gave a value, most of them with a U, the electronic permittivity was typically 5% from the measured one (12 crystals, whose mean errors reached 10%), and the static one typically 7% (15, many measured at room temperature, whose mean errors reached 21%), but no tested crystal had a moment on a 4d or 5d metal."}, "notes": ["Perturbation theory here doesn't take r²SCAN with spin, so the electronic permittivity is HSE06's, on the same structure.", "The indices and the reflectance, at normal incidence, hold well below the gap and above the vibrations, and the polarisability is by Clausius and Mossotti's relation. A single permittivity is a mean over directions, and the single index and the reflectance follow from the mean electronic permittivity. The principal indices are listed lowest first, and the birefringence is their spread.", "Tensors have x along a and y in the plane of a and b, and a Born tensor is that of the atom at its site's listed position, with a row for each direction of the field.", "The listed frequencies are harmonic, at Γ and transverse, with each degenerate set given once. Stability away from Γ wasn't calculated.", "The values leave out spin–orbit coupling.", "The remaining notes are on the crystal's structure and ground state.", "r²SCAN can choose the wrong magnetic order, or give one to a crystal that really has none."], "caution": "The crystal's structure or ground state is in some doubt; see the notes after the results.", "structure": {"cell": {"a": 5.254, "c": 4.631}, "sites": [["Pd", "1a", 0, 0, 0], ["Sb", "2d", "1/3", "2/3", 0.5], ["O", "6k", 0.3616, 0, 0.2691]], "relaxed_in": "r²SCAN", "starting_structure": "a calculated one, made by putting other elements into a structure from the Materials Project or the Crystallography Open Database and relaxing it with the learned potential PET-OMat"}, "values": {"static_permittivity": 9.57, "electronic_permittivity": 4.48, "ionic_permittivity": 5.09, "refractive_index": 2.12, "principal_refractive_indices": [2.052, 2.147, 2.147], "birefringence": 0.095, "reflectance_below_the_gap": 0.128, "electronic_polarisability_Å3_per_formula_unit": 14.2, "static_permittivity_tensor": [[9.97, 0, 0], [0, 9.97, 0], [0, 0, 8.78]], "electronic_permittivity_tensor": [[4.61, 0, 0], [0, 4.61, 0], [0, 0, 4.21]], "born_charges_e": [{"site": "Pd", "mean": 2.58, "tensor": [[2.53, 0, 0], [0, 2.53, 0], [0, 0, 2.67]]}, {"site": "Sb", "mean": 4.69, "tensor": [[5.13, 0, 0], [0, 5.13, 0], [0, 0, 3.81]]}, {"site": "O", "mean": -1.99, "tensor": [[-1.96, 0, -0.71], [0, -2.31, 0], [-0.72, 0, -1.71]]}], "infrared_active_frequencies_cm-1": [150, 168, 275, 315, 521, 535, 562], "permittivity_that_each_adds": [0.75, 0.24, 0.0, 1.44, 1.46, 0.77, 0.43], "other_optical_frequencies_cm-1": [123, 257, 319, 362, 530, 585, 645, 654, 662], "highest_polar_longitudinal_frequency_cm-1": 695}, "ground_state": {"method": "r²SCAN", "program": "dft", "energy_above_hull_meV_per_atom": 15, "magnetic_order": "antiferromagnetic"}, "notes_on_the_results": {"notes": ["Of the 5.09 that the ions add to the mean permittivity, 1.46 comes from the vibration at 521 cm⁻¹ (kinetic energy 89% O and 11% Sb), 1.44 from that at 315 cm⁻¹ (90% O) and 0.77 from that at 535 cm⁻¹ (77% O and 23% Sb). The lowest vibration that adds 0.1 or more is at 150 cm⁻¹ (70% Pd, 20% O and 10% Sb), and adds 0.75. The polar vibrations' mean frequency, weighted by what each adds and taken over inverse squares, is 278 cm⁻¹.", "The lowest optical vibration's kinetic energy is 94% Sb, and the highest one's 100% O.", "The structure's symmetry forbids piezoelectricity.", "For comparison, the crystal was relaxed again and calculated wholly in PBEsol, with a U of 3.5 eV on Pd. Its volume there is 0.2% smaller. Its gap on the k-mesh is then 1.61 eV. That gives a mean electronic permittivity of 5.83 and a static one of 11.2, with the lowest vibration at 114 cm⁻¹. That relaxation, and any run in PBEsol with phonons or Berry phases, count in this record's times, but not in its values.", "The remaining notes are on the crystal's structure and ground state.", "The crystal lies 15 meV per atom above another structure of this formula, one built by analogy with a form of NiSb₂O₆, in space group P4_2/mnm.", "Without a U, the gap in r²SCAN of a compound with moments on an open d shell can be several times too narrow."]}, "run_times": {"this_property": ["r²SCAN finite-difference Γ-point phonons with their ground state (18 atoms, 75 k-points, spin-polarised): 1.8 min on 16 vCPUs (Intel Xeon).", "r²SCAN single point with Berry-phase polarisation (18 atoms, 144 k-points, spin-polarised): 14 s on 4 vCPUs (AMD EPYC).", "r²SCAN single point with Berry-phase polarisation, 6 runs (18 atoms, 144 k-points, spin-polarised): 27 to 37 s each on 16 vCPUs (Intel Xeon), summing to 3.3 min.", "HSE06 single point (18 atoms, 32 k-points, spin-polarised): 30 s on 16 vCPUs (Intel Xeon).", "HSE06 DFPT permittivity and Born charges with their ground state (18 atoms, 32 k-points, further k-points of its own for the field's response, spin-polarised): 4.0 min on 32 vCPUs (Intel Xeon).", "PBEsol+U single point, 2 runs (18 atoms, spin-polarised): 16 s (48 k-points) and 30 s (196 k-points) on 4 vCPUs.", "PBEsol+U relaxation (18 atoms, 48 k-points, spin-polarised, 6 steps): 23 s on 4 vCPUs (Intel Xeon).", "PBEsol+U single point with band energies, 2 runs (18 atoms, 196 k-points, spin-polarised): 9 s (bands at 25 k-points) and 12 s (bands at 52 k-points) on 16 vCPUs (Intel Xeon).", "PBEsol+U DFPT Γ-point phonons, permittivity and Born charges with their ground state (18 atoms, 75 k-points, further k-points of its own for the field's response, spin-polarised): 77 s on 16 vCPUs (Intel Xeon).", "Together these used 4.2 vCPU-hours."]}}